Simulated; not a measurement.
{"formula": "LaRhZn", "space_group": "P-62m", "property": "orbital make-up of the electronic states", "method": {"name": "r²SCAN, with Löwdin's projections of the states", "program": "our DFT code", "known_error": "In our tests on 61 crystals, our DFT code and VASP agreed within 0.05 eV on a centre and 1 point on a share nine times in ten, but another choice of orbitals often changes a share by 10 to 60% of itself, and typically moves a centre by 0.1 eV, or by 0.3 for an early metal's d and 0.7 for a metal's p."}, "notes": ["Our DFT code projects the states on free atoms' orbitals, made orthogonal by Löwdin's method, and our own script averages over energy, so counts and shares are approximate.", "A shell's centre is the mean energy of the middle 80% of its filled states, over all its element's atoms, and its marks are the means around their 10% and 90% points. Its count includes its share of the bonds, so a formally empty shell has one too.", "In our tests against measurement (in arXiv:1505.05245 and arXiv:2007.11150), r²SCAN put the d states of Zn and Cd 1.6 to 3.2 eV too high.", "Energies are from the Fermi level, and states are counted down to −12 eV, or −17 for La 5d and Zn 3d. A shell may have gaps between its marks, so its centre is a mean and needn't be a level. Weight in a distant band can pull a mark far out, and the centre too.", "Densities of states are of both spins, and are converged to about 5%, except beside narrow peaks and in dips. Those at the Fermi level are averaged over about 0.1 eV, so beside a steep edge they take in its tail.", "The rest of the states lies in shells that aren't named, such as most elements' outer s, or in no orbital, as between the atoms. Most metals' empty p shells aren't projected on, so their neighbours' counts and shares take in part of that weight.", "The d shell of La is wide enough to take in part of the neighbours' states, so its weight in the filled states and at the Fermi level can be too high.", "The f shell of La is empty in the free atom, so its count is mixed in from other states, and its weight in the filled states and at the Fermi level depends much on the projection."], "caution": "The crystal's structure or ground state is in some doubt; see the notes after the results.", "values": {"filled_shells": {"La 5d": {"electrons_per_atom": 2.4, "centre_eV": -2.42, "lower_mark_eV": -5.1, "upper_mark_eV": -0.5}, "La 4f": {"electrons_per_atom": 0.2, "centre_eV": -1.9, "lower_mark_eV": -3.5, "upper_mark_eV": -0.4}, "Rh 4d": {"electrons_per_atom": 8.5, "centre_eV": -2.29, "lower_mark_eV": -3.4, "upper_mark_eV": -1.4}, "Zn 3d": {"electrons_per_atom": 10.0, "centre_eV": -7.22, "lower_mark_eV": -7.4, "upper_mark_eV": -7.0}}, "states_at_the_fermi_level_per_eV_per_atom": 0.45, "mean_states_per_eV_per_atom_in_ranges_from_the_fermi_level": {"−1.5 to 0 eV": 0.47, "−0.3 to 0 eV": 0.36, "0 to 0.3 eV": 0.62, "0 to 1.5 eV": 0.68}, "shares_at_the_fermi_level_percent": {"La 5d": 45, "Rh 4d": 17, "La 4f": 5, "Zn 3d": 1, "the rest": 32}, "states_at_the_fermi_level_per_eV_per_atom_of_its_element": {"La 5d": 0.62, "La 4f": 0.069, "Rh 4d": 0.23, "Zn 3d": 0.007}}, "structure": {"cell": {"a": 7.274, "c": 4.06}, "sites": [["La", "3f", 0.4169, 0, 0], ["Rh", "1a", 0, 0, 0], ["Rh", "2d", "1/3", "2/3", 0.5], ["Zn", "3g", 0.7712, 0, 0.5]], "relaxed_in": "r²SCAN", "starting_structure": "a calculated one from the Alexandria database"}, "ground_state": {"method": "r²SCAN", "program": "our DFT code", "energy_above_hull_meV_per_atom": 22, "magnetic_order": "none"}, "notes_on_the_results": {"notes": ["Within 1.5 eV of the Fermi level the density of states, per eV and atom and averaged over about 0.1 eV, is highest (0.84) at +1.10 eV. Within 1.5 eV of the Fermi level it is lowest (0.29) at −0.30 eV.", "The remaining notes are on the crystal's structure and ground state.", "The crystal lies 22 meV per atom above another structure of this formula, one from the Materials Project in space group Pnma."]}, "run_times": {"this_property": ["Our DFT code, r²SCAN single point with density of states (9 atoms, 324 k-points, 1,936-point k-mesh for the density of states): 23 s on 16 vCPUs (AMD EPYC)."]}}